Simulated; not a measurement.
{"formula": "RbGa(HPO3)2", "space_group": "P6_3mc", "property": "band gap", "method": {"name": "HSE06, without phonons or spin–orbit coupling, but for the values that name the coupling", "program": "dft"}, "structure": {"cell": {"a": 5.278, "c": 12.788}, "sites": [["Rb", "2b", "1/3", "2/3", 0], ["Ga", "2b", "1/3", "2/3", 0.2938], ["H", "2a", 0, 0, 0.2365], ["H", "2b", "1/3", "2/3", 0.5616], ["P", "2a", 0, 0, 0.3451], ["P", "2b", "1/3", "2/3", 0.6713], ["O", "6c", 0.159, 0.841, 0.3838], ["O", "6c", 0.4942, 0.5058, 0.7013]], "relaxed_in": "r²SCAN", "starting_structure": "a calculated one from the Open Quantum Materials Database"}, "values": {"band_gap_eV": 6.49, "gap_type": "direct", "valence_top_at": "Γ", "conduction_bottom_at": "Γ", "least_direct_gap_eV": 6.49, "band_gap_with_spin_orbit_eV": 6.49}, "ground_state": {"method": "r²SCAN", "program": "dft", "energy_above_hull_meV_per_atom": 2, "band_gap_eV": 5.32, "magnetic_order": "none"}, "notes_on_the_results": {"notes": ["Spin–orbit coupling doesn't change the gap in r²SCAN on this structure, and so is taken not to change HSE06's."], "on_the_method": {"known_error": "In our tests on 19 crystals other than halides to which it gave over 6 eV, HSE06 missed the measured gap, mostly an edge of absorption, by 0.65 eV on average, and was usually too narrow."}}, "run_times": {"this_property": ["HSE06 single point (24 atoms, 32 k-points): 40 s on 16 vCPUs (Intel Xeon).", "r²SCAN+SOC single point with band energies (24 atoms, 50 k-points, with a search for the band edges over many further k-points): 67 s on 16 vCPUs (Intel Xeon).", "Together these used 29 vCPU-minutes.", "Of these, the runs added for a study of the band edges with spin–orbit coupling (methods run: r²SCAN+SOC) used 18 vCPU-minutes.", "A calculation may also rest on runs that weren't added for it."]}}